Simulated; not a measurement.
{"step": "CH3N(CH)CCH2* → CH3N(CH)CCH* + H*", "face": "CoAl(110)", "about": "Part of a network of reactions for the thermal atomic layer deposition of CoAl on itself. The slab was cut from the crystal at rev-vdW-DF2's lattice (a = 2.839 Å), and is 6.2 Å thick, with its lowest 50% of atoms held and Al and Co outermost. It's the face that NiAl and RhAl have lowest in rev-vdW-DF2, and its surface energy is 5% above that of CoAl's own lowest, (210), at the middle of the film's range of chemical potentials. In rev-vdW-DF2's tests of this slab with Cl, CO and an adatom, a finer k-mesh than the energies' moved an energy of adsorption by up to 0.02 eV (0.8%), a wider cell (where the site was the same) by 0.006 eV (0.3%), and more held layers by 0.04 eV (1.9%), where the percentages are of those energies' mean size. The clean slab has no moment in rev-vdW-DF2, but r²SCAN+rVV10 has a magnetic state that is 41 meV an atom lower, which isn't used.", "method": "Plane-wave PAW DFT in our DFT code. rev-vdW-DF2 made the structures and vibrations, from starts that learned potentials proposed, and r²SCAN+rVV10, optB88-vdW and RPBE are single points on those structures. optB88-vdW is close kin to rev-vdW-DF2, so their agreement shows little, and RPBE has no dispersion, so it binds large fragments too weakly. A star marks what is adsorbed. Each fragment is alone in its cell on a clean face, where a film that grows is crowded and rough. Energies are electronic, with no zero-point energy unless they say so. The slab is Al32Co32, with its lowest 32 atoms held, in a cell of 0.91 nm² by 22.5 Å, with a dipole correction. Its k-mesh is 2×2 shifted for structures and 3×3 shifted for energies, which are extrapolated from a Gaussian smearing of 0.2 eV. Each energy had a search for lower electronic states. rev-vdW-DF2's also tested for a magnet, and the other methods have spin only where it found one. Wavenumbers are with the slab held still, so by the reduced mass the stretch of a bond to one of its atoms is too low, by up to about half where that atom is much the lighter. Reactants and products are each at their lowest found, and apart, from runs that aren't among those timed here. Atoms count as bonded within 1.22 times the sum of their covalent radii plus 0.1 Å, and hollows of different stacking aren't told apart.", "search": "The learned potential PET-MAD began 18 scans and 40 guesses with the bonds half made, and refined the lowest, which it also tried at 24 other places. Another learned potential climbed from 32 copies of the lowest tops. DFT tried 4 of the lowest paths, and a lower one may exist. Moves between sites and conformers are taken to be faster than the step. One calculator jumped between all these structures, which is the likely cause of any warning on its trajectory's energy.", "known_errors": ["Against 15 barriers of small molecules on Ru, Rh, Ir and NiAl, derived from measurements (three are those of functionals that match molecular beams, one of them RPBE), the mean absolute error was 0.41 eV (46% of the mean size) in rev-vdW-DF2, 0.50 (55%) in r²SCAN+rVV10, 0.35 (39%) in optB88-vdW and 0.16 (18%) in RPBE. On average rev-vdW-DF2 put the 7 from the gas 0.56 eV (77%) too low, the 5 splittings on the surface 0.29 eV (31%) too low and the 3 recombinations 0.28 eV (22%) too high. In rev-vdW-DF2, 29 differences between them of over 0.2 eV (0.87 on average) were 58% off, and 86% had the right sign. So rev-vdW-DF2 missed our pass mark (0.2 eV and 25%, with differences under 50% off and 85% right in sign). RPBE met it. Trends between faces are barely tested. No measured case had a halogen, a precursor or a large ligand, or was on Mo or a silicide.", "A random 162 steps were searched again on PET-MAD alone, about three times as hard and from another seed. In rev-vdW-DF2 its top was over 0.1 eV lower (about 14% of a typical barrier) in 24, and that much higher in 11. Only 10 of the lower ones were converged saddles that lead to the products, and those were at most 0.5 eV lower.", "As a test of the program alone, VASP made r²SCAN+rVV10 single points on the same structures for 1099 steps of smaller fragments without spin. Its barriers differed from our DFT code's by a mean 0.004 eV (0.6% of their mean size), and by at most 0.03."], "outcome": "The top is a saddle that was converged on DFT's forces, with a negative curvature along its mode. DFT relaxations from its two sides gave the structures before and after it. Those could stop at 0.05 eV/Å, so either may be a shelf and no true minimum.", "top_above_the_reactants_eV": {"rev-vdW-DF2": 0.31, "r²SCAN+rVV10": 0.32, "optB88-vdW": 0.34, "RPBE": 0.41, "range": "0.10 eV, 29% of their mean size (0.03 eV without RPBE)"}, "reaction_energy_eV": {"rev-vdW-DF2": -0.63, "r²SCAN+rVV10": -0.79, "optB88-vdW": -0.56, "RPBE": -0.54, "range": "0.25 eV, 40% of their mean size (0.23 eV without RPBE)", "signs": "agree"}, "rates": {"about": "By transition-state theory, at kT/h over the highest in free energy of the top and the two sides, with no tunnelling, diffusion or count of equivalent paths. Where two fragments meet, a constant is per site, and is to be multiplied by both coverages. The adsorbate's atoms vibrate harmonically on a rigid slab, with imaginary modes and those under 50 cm⁻¹ raised to that, which understates the entropy of what is loosely bound.", "°C": [200, 300, 400], "forward": {"rev-vdW-DF2_zero_point_change_to_the_top_eV": -0.13, "rev-vdW-DF2_prefactor_over_the_top_at_300_°C_per_s": "8.2e+12", "log10_rate_constant_per_s": {"rev-vdW-DF2": [10.9, 11.3, 11.6], "r²SCAN+rVV10": [10.9, 11.3, 11.6], "optB88-vdW": [10.6, 11.1, 11.4], "RPBE": [9.9, 10.5, 10.9], "range": [1.0, 0.8, 0.7], "range_without_RPBE": [0.3, 0.2, 0.2]}}, "backward": {"rev-vdW-DF2_zero_point_change_to_the_top_eV": 0.01, "rev-vdW-DF2_prefactor_over_the_top_at_300_°C_per_s": "4.4e+12", "log10_rate_constant_per_s": {"rev-vdW-DF2": [2.4, 4.2, 5.5], "r²SCAN+rVV10": [0.6, 2.7, 4.2], "optB88-vdW": [2.8, 4.6, 5.8], "RPBE": [2.4, 4.2, 5.5], "range": [2.2, 1.9, 1.6], "range_without_RPBE": [2.2, 1.9, 1.6]}}}, "in_rev-vdW-DF2": {"apart": {"CH3N(CH)CCH2*": "C to 1 Al and 1 Co; N to 1 Al; C to 1 Al and 2 Co; C to 1 Co", "CH3N(CH)CCH*": "C to 1 Al and 2 Co (×2); C to 1 Al and 1 Co", "H*": "H to 2 Co"}, "along_the_path": {"before": {"eV_against_the_top_on_the_structures_mesh": -0.21, "parting_C9–H11_Å": 1.17, "bonded": "C to 1 Al and 1 Co (×2); C to 2 Co; H to 1 Co"}, "top": {"eV_against_the_top_on_the_structures_mesh": 0.0, "parting_C9–H11_Å": 1.6, "bonded": "C to 1 Al and 1 Co (×2); C to 2 Co; H to 1 Co"}, "after": {"eV_against_the_top_on_the_structures_mesh": -0.74, "parting_C9–H11_Å": 3.02, "bonded": "C to 1 Al and 1 Co; C to 1 Al and 2 Co (×2); H to 2 Co"}}, "at_the_top": {"bonds_to_the_slab_Å": {"C1–Co(s)": [1.9], "C1–Al(s)": [2.41], "C8–Al(s)": [1.94], "C8–Co(s)": [2.02], "C9–Co(s)": [2.03, 2.06], "H11–Co(s)": [1.52]}, "own_bonds_Å": {"C1–N3": 1.37, "N3–C4": 1.46, "N3–C8": 1.41, "C8–C9": 1.41}, "bader_charge_e": -1.41, "bader_charges_e": {"C1": 0.05, "N3": -1.13, "C4": 0.33, "C8": -0.37, "C9": -0.36}, "work_function_eV": {"clean": 5.0, "with_it": 3.86}, "d_band_centre_of_the_bonded_atoms_when_clean_eV": -0.72, "largest_move_of_a_slab_atom_Å": 0.27, "wavenumbers_cm-1": "726i 79 135 159 206 261 293 327 338 470 514 531 613 663 784 841 902 994 1090 1104 1116 1275 1291 1341 1400 1423 1447 1868 2926 2969 2993 2994 3050", "structure_Å": "C1 0.00 0.00 1.65; H2 0.08 -0.82 2.38; N3 -0.73 1.03 2.18; C4 -1.38 0.97 3.49; H5 -1.15 1.89 4.05; H6 -1.02 0.10 4.04; H7 -2.47 0.90 3.35; C8 -0.95 2.14 1.33; C9 -1.56 3.40 1.47; H10 -2.08 3.74 2.38; H11 -0.41 4.52 1.41; Al(s) -1.62 -0.07 -0.13; Co(s) 0.85 -0.17 -0.03; Al(s) 0.27 2.18 -0.19; Co(s) -2.35 2.35 -0.10; Co(s) -0.87 4.56 -0.04"}}, "run_times": ["a search for a fragment's poses with the learned potential PET-MAD (75 atoms): 545 s on 16 vCPUs (AMD EPYC).", "a search for a step's saddles with the learned potential PET-MAD (75 atoms): 636 s on 16 vCPUs (Intel Xeon).", "rev-vdW-DF2 search for a saddle and its ends in our DFT code, with the learned potential PET-MAD choosing the steps, 2 runs (75 atoms): 484 to 626 s each on 16 vCPUs (AMD EPYC).", "rev-vdW-DF2 relaxation of a slab in our DFT code (64 atoms): 17 s on 16 vCPUs (AMD EPYC).", "rev-vdW-DF2 single point on a slab in our DFT code, with a search for lower electronic states, 3 runs (64 to 75 atoms): 11 to 357 s each on 16 vCPUs (AMD EPYC).", "r²SCAN+rVV10 single point on a slab in our DFT code, with a search for lower electronic states, 2 runs (64 to 75 atoms): 62 to 101 s each on 16 vCPUs (AMD EPYC).", "optB88-vdW single point on a slab in our DFT code, with a search for lower electronic states, 2 runs (64 to 75 atoms): 23 to 61 s each on 16 vCPUs (AMD EPYC).", "RPBE single point on a slab in our DFT code, with a search for lower electronic states, 2 runs (64 to 75 atoms): 15 to 23 s each on 16 vCPUs (AMD EPYC).", "searches for saddles and their ends with a learned potential, and not DFT (75 atoms): 24 s on one shared H100.", "rev-vdW-DF2 force constants of an adsorbate by finite differences in our DFT code, 2 runs (75 atoms): 218 to 296 s each on 16 vCPUs (AMD EPYC)."]}